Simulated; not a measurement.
{"formula": "Ca2Rh4ZnSb3", "space_group": "P-4m2", "property": "Bader charges", "method": {"name": "r²SCAN, with Bader's analysis of the density", "program": "our DFT code", "known_error": "In our tests on over 100 crystals, our DFT code's and VASP's mean charges of an element differed by 0.01 e in the median, and by about 0.3 e at most, in perchlorates, where our DFT code's match a calculation with all the electrons."}, "notes": ["Sites are numbered by element in the order of the structure's list, and are given only where an element's atoms differ by 0.05 e or more.", "A Bader charge is not an oxidation state: in a salt it's usually smaller, and in an alloy it also counts how the atoms share the space.", "Our own script averages the atoms' charges, and gives any maximum of the density on a bond between two like atoms of a non-metal or metalloid to those atoms.", "Electrons between the atoms, as in an electride, count as an atom's unless the density has a maximum there.", "The values leave out spin–orbit coupling."], "values": {"mean_charges_e": {"Ca": 1.44, "Rh": -0.82, "Zn": 0.28, "Sb": 0.04}, "charges_of_unlike_sites_e": {"Rh1": -0.59, "Rh2": -0.6, "Rh3": -1.05}, "mean_basin_volumes_Å3": {"Ca": 14.1, "Rh": 22.2, "Zn": 14.8, "Sb": 23.5}}, "structure": {"cell": {"a": 4.318, "c": 10.844}, "sites": [["Ca", "2g", 0, 0.5, 0.258], ["Rh", "1a", 0, 0, 0], ["Rh", "1b", 0.5, 0.5, 0], ["Rh", "2g", 0, 0.5, 0.6292], ["Zn", "1c", 0.5, 0.5, 0.5], ["Sb", "1d", 0, 0, 0.5], ["Sb", "2g", 0, 0.5, 0.8639]], "relaxed_in": "r²SCAN", "starting_structure": "a calculated one from the Alexandria database"}, "ground_state": {"method": "r²SCAN", "program": "our DFT code", "energy_above_hull_meV_per_atom": 38, "magnetic_order": "none"}, "run_times": {"this_property": ["Our DFT code, r²SCAN single point with Bader charges (10 atoms, 432 k-points): 50 s on 4 vCPUs (AMD EPYC)."]}}